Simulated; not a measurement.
{"formula": "Y3Ru2Ir", "space_group": "P4/mmm", "property": "relaxed structure and formation energy", "method": {"name": "r²SCAN", "program": "dft", "known_error": "On alloys and other crystals with few anions or none in our tests, it missed measured formation enthalpies by 0.05 eV per atom and volumes by 1.5% on average. Its competing phases and elements may have used any of our builds. Put on one zero, their energies agreed within 0.13 meV per atom in nine of ten, but about one magnetic run in fifty ended in another state."}, "notes": ["A learned potential took the relaxation's first steps, and DFT finished it. No distortion of lower symmetry was looked for, except any that an order of spins or orbitals brings, so the crystal may be unstable against one.", "The values with spin–orbit coupling rest on a further run, with no atom moved. All the others leave it out.", "The hull is built from a list of measured and predicted phases of these elements, in the same method. Most of those were relaxed by a learned potential and then loosely by DFT, which in a few left the potential's cell as it was.", "In our tests the cohesive energies of 22 transition metals missed by 0.4 eV per atom on average, and a compound carries its elements' errors in proportion.", "The states at the Fermi level are averaged over about 0.1 eV.", "A label such as Y1 counts that element's sites, in the structure's order.", "The formation energy is relative to hcp Y (ferromagnetic in r²SCAN, unlike the real metal; the moments lower that metal by about 40 meV per Y atom), hcp Ru and fcc Ir.", "Our list of phases has no other structure of this formula, so none was compared."], "values": {"formation_energy_eV_per_atom": -0.494, "energy_above_hull_meV_per_atom": 52, "cohesive_energy_eV_per_atom": 5.84, "band_gap_eV": 0.0, "states_at_fermi_level_per_eV_per_atom": 0.5, "unenhanced_sommerfeld_coefficient_mJ_per_K2_per_mol_of_atoms": 1.18, "density_g_per_cm3": 9.33, "volume_Å3_per_atom": 19.62, "magnetic_order": "none", "formation_energy_with_spin_orbit_eV_per_atom": -0.485, "band_gap_with_spin_orbit_eV": 0.0, "states_at_fermi_level_with_spin_orbit_per_eV_per_atom": 0.49, "dimensions_of_bonding": 3, "is_polar": false, "nearest_neighbours_Å": {"Y–Ru": 2.93, "Y–Ir": 2.96}, "neighbours": {"Y1": "8 Ru at 2.94 Å and 6 Y (2 at 3.37 and 4 at 3.40 Å)", "Y2": "4 Ru at 2.93 Å, 4 Ir at 2.96 Å and 6 Y (1 at 3.37, 4 at 3.40 and 1 at 3.44 Å)", "Ru": "8 Y (4 at 2.93 and 4 at 2.94 Å), 5 Ru (1 at 3.39 and 4 at 3.40 Å) and 1 Ir at 3.39 Å", "Ir": "8 Y at 2.96 Å, 2 Ru at 3.39 Å and 4 Ir at 3.40 Å"}, "lowest_mixture_of_other_formulas": [{"formula": "Y5Ir3", "space_group": "P4/ncc", "share_of_atoms": 0.444, "formation_energy_eV_per_atom": -0.832, "structure_is_from": "the Materials Project"}, {"formula": "YRu2", "space_group": "P6_3/mmc", "share_of_atoms": 0.417, "formation_energy_eV_per_atom": -0.314, "structure_is_from": "the Materials Project"}, {"formula": "Y3Ru2", "space_group": "I4/mmm", "share_of_atoms": 0.139, "formation_energy_eV_per_atom": -0.331, "structure_is_by_analogy": true}], "energy_above_that_mixture_meV_per_atom": 52}, "structure": {"cell": {"a": 3.4, "c": 10.178}, "sites": [["Y", "1a", 0, 0, 0], ["Y", "2g", 0, 0, 0.3309], ["Ru", "2h", 0.5, 0.5, 0.1666], ["Ir", "1d", 0.5, 0.5, 0.5]], "relaxed_in": "r²SCAN", "before_relaxation": {"source": "a calculated one from the Alexandria database", "space_group": "P4/mmm", "cell": {"a": 3.421, "c": 10.223}, "sites": [["Y", "1a", 0, 0, 0], ["Y", "2g", 0, 0, 0.3298], ["Ru", "2h", 0.5, 0.5, 0.1673], ["Ir", "1d", 0.5, 0.5, 0.5]]}}, "notes_on_the_results": {"notes": ["No lower state came from starting with parallel or opposed spins."]}, "run_times": {"relaxation_and_ground_state": ["The learned potential PET-MAD, first guess at the structure, which DFT may not use (6 atoms): 13 s on 4 vCPUs (AMD EPYC).", "r²SCAN single point, 11 runs: from 7 s (6 atoms, 288 k-points, light settings) to 31 s (12 atoms, 144 k-points, spin-polarised, light settings) on 4 vCPUs (AMD EPYC), summing to 3.0 min.", "r²SCAN relaxation (6 atoms, 324 k-points, 4 steps): 12 s on 4 vCPUs (AMD EPYC).", "r²SCAN single point with band energies (6 atoms, 384 k-points, bands at 196 k-points): 18 s on 4 vCPUs (AMD EPYC).", "r²SCAN single point with density of states (6 atoms, 144 k-points, 1,152-point k-mesh for the density of states): 15 s on 4 vCPUs (AMD EPYC).", "r²SCAN+SOC single point with density of states (6 atoms, 144 k-points, 1,152-point k-mesh for the density of states): 9 s on 16 vCPUs (AMD EPYC).", "Together these used 18 vCPU-minutes."]}}